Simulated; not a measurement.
{"formula": "La2CuIrO6", "space_group": "C2/m", "property": "magnetic ground state among collinear orders", "method": {"name": "r²SCAN+U (U = 3 eV on Cu)", "program": "dft", "known_error": "It can choose the wrong order, or give one to a crystal that really has none, and on three antiferromagnets of divalent Cu in our tests, r²SCAN with a U made the strongest coupling 1.3 to 1.9 times the measured one. Its competing phases and elements may have used any of our builds. Put on one zero, their energies agreed within 0.13 meV per atom in nine of ten, but about one magnetic run in fifty ended in another state."}, "notes": ["The moments are spins alone, and a site's is that within a sphere whose radius is about 0.4 of its atom's shortest bond. That holds only a third to three quarters of a 4d or 5d ion's spin.", "A label such as O2 counts that element's sites, in the structure's order.", "The values with spin–orbit coupling rest on a further run, with no atom moved and the spins started along c. All the others leave it out.", "With spin–orbit coupling a gap in r²SCAN+U is usually too narrow, so it needn't be nearer the real one than the gap without.", "The magnetic orders were compared without spin–orbit coupling, which is strong on Ir, and can change which is lowest.", "Where Cu is beyond divalent, the gap and the moments can be false: r²SCAN with a U gave both to LaCuO₃, whose films are paramagnetic metals (Wang et al., arXiv:2504.07369, 2025)."], "caution": "Some of these results are doubtful; see the notes after them.", "values": {"magnetic_order": "antiferromagnetic", "kind_of_order_is_decided_in_this_method": false, "net_moment_μB_per_formula_unit": 0.0, "site_moments_μB": {"Cu": [0.63, -0.63], "Ir": [0.54, -0.54], "O2": [0.14, -0.14]}, "with_spin_orbit": {"sizes_of_spin_moments_μB": {"Cu": 0.64, "Ir": 0.47}}, "without_it_on_the_same_k_points": {"sizes_of_spin_moments_μB": {"Cu": 0.63, "Ir": 0.54}}, "list_of_orders": [{"order": "the ground state's order (spins opposed in none of the Cu–Ir pairs at 3.84 Å, all at 4.30 Å and none of the Cu–Cu pairs at 5.47 Å)", "energy_meV_per_magnetic_atom": -0.4}, {"order": "parallel spins", "energy_meV_per_magnetic_atom": 0}, {"order": "spins opposed in half of the Cu–Ir pairs at 3.84 Å, all at 4.30 Å and all of the Cu–Cu pairs at 5.47 Å", "energy_meV_per_magnetic_atom": 3.9}, {"order": "Cu opposed to Ir (spins opposed in all of the Cu–Ir pairs at 3.84 Å, all at 4.30 Å and none of the Cu–Cu pairs at 5.47 Å) (0.4 μB on Ir)", "energy_meV_per_magnetic_atom": 24}]}, "structure": {"cell": {"a": 10.276, "b": 5.381, "c": 5.472, "beta": 123.3}, "sites": [["La", "4i", 0.2537, 0, 0.7418], ["Cu", "2a", 0, 0, 0], ["Ir", "2d", 0, 0.5, 0.5], ["O", "4i", 0.2654, 0, 0.1793], ["O", "8j", 0.0581, 0.2485, 0.3107]], "relaxed_in": "r²SCAN+U (U = 3 eV on Cu)", "starting_structure": "a calculated one from the Alexandria database"}, "ground_state": {"method": "r²SCAN+U", "program": "dft", "energy_above_hull_meV_per_atom": 35}, "notes_on_the_results": {"notes": ["By their coarse meshes of k-points, the list's energies can be several meV off.", "Another structure of this formula, one built by analogy with a form of La₂CuSnO₆, in space group P2_1/m, lies 17 meV per atom below the crystal.", "The magnetic order is undecided, since the lowest states are too close to rank with confidence. One of them has a net moment of 2.0 μB per formula unit, and the values are for another. Spins are parallel out to 3.84 Å, and opposed in all of the Cu–Ir pairs at 4.30 Å and in none of the Cu–Cu pairs at 5.38 Å. The spins form alternating (100) layers, 4.3 Å apart. The pairs that O bridges at over 140° are Cu–O–Ir at 3.84 Å (151°), all parallel; and Cu–O–Ir at 4.30 Å (155°), all opposed.", "This is the lowest state found from 11 collinear starts. The list's distances and energies, per Cu or Ir atom, are from rougher runs with fewer k-points, on the structure relaxed from parallel spins. With the full k-points, and relaxed only where that promised a gain, this state lies 0.4 meV per Cu or Ir atom below parallel spins. Relaxing this order promised next to no gain, so its structure is the one to which the parallel start relaxed. The gap depends on the order: in r²SCAN+U and on the same k-points, another state, with a net moment of 2.0 μB per formula unit, has a gap that is 0.17 eV narrower. The list leaves out further states, from +4.4 up. In the list, the state at +24 is a metal.", "The electrons with a U may settle in several states, and this is the lowest that a search found in this cell.", "The crystal has moments on Ir, which has no U, and in our tests on such compounds the gap in r²SCAN+U was typically a third of HSE06's."]}}